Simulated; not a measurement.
{"formula": "Ag3SnP7", "space_group": "P2_1/m", "property": "effective masses", "method": {"name": "r²SCAN without spin–orbit coupling or phonons, as the bare bands' conductivity masses, averaged over each edge's carriers at 300 K", "program": "The DFT code and BoltzTraP2 26.3.1", "known_error": "In our tests against HSE06 with spin–orbit coupling, r²SCAN's mean masses were 8% off for the electrons of 12 semiconductors and 13% off for the holes of nine, which were mostly too light."}, "notes": ["A carrier's mass is the harmonic mean over directions.", "The distance to the next band is the least at one k-point, among the states within 0.1 eV of the edge.", "Coordinates of k are in the reciprocal axes of the conventional cell."], "values": {"electron_mass_mₑ": 0.42, "electron_masses_by_direction_mₑ": {"at 11° from the normal to the ab plane": 0.25, "along b": 0.44, "at 11° from a": 1.1}, "electron_density_of_states_mass_mₑ": 0.79, "effective_density_of_conduction_states_at_300_K_per_cm3": 1.8e+19, "conduction_bottom_at": "near k = (0.2, 0, 0.42)", "distance_to_the_next_conduction_band_eV": 0.38, "hole_mass_mₑ": 0.66, "hole_masses_by_direction_mₑ": {"along b": 0.35, "at 10° from [10−1]": 1.0, "at 9° from [101]": 1.4}, "hole_density_of_states_mass_mₑ": 1.2, "effective_density_of_valence_states_at_300_K_per_cm3": 3.2e+19, "valence_top_at": "near k = (0.53, 0, −0.38)", "distance_to_the_next_valence_band_eV": 0.02}, "structure": {"cell": {"a": 6.387, "b": 11.139, "c": 6.539, "beta": 108.28}, "sites": [["Ag", "2e", 0.0745, 0.25, 0.3252], ["Ag", "4f", 0.3084, 0.6033, 0.684], ["Sn", "2e", 0.6922, 0.25, 0.9569], ["P", "2e", 0.2695, 0.25, 0.7257], ["P", "4f", 0.1664, 0.081, 0.8412], ["P", "4f", 0.1958, 0.5901, 0.2833], ["P", "4f", 0.2788, 0.0888, 0.195]], "relaxed_in": "r²SCAN", "starting_structure": "a measured one from the Crystallography Open Database"}, "ground_state": {"method": "r²SCAN", "program": "dft", "energy_above_hull_meV_per_atom": 0, "magnetic_order": "none"}, "notes_on_the_results": {"notes": ["The remaining notes are on the crystal's structure and ground state.", "At its size, the gap in r²SCAN is typically 20 to 40% too narrow, by our tests, and can be under half the real one."]}, "run_times": {"this_property": ["r²SCAN single point with band energies, 6 runs (22 atoms, 48 k-points): from 10 s (bands at 44 k-points) to 43 s (bands at 320 k-points) on 16 vCPUs (AMD EPYC), summing to 3.4 min.", "r²SCAN single point with band energies (22 atoms, 48 k-points, bands at 1 k-point): 22 s on 4 vCPUs (AMD EPYC).", "BoltzTraP2, band interpolation and Boltzmann transport (22 atoms, 5 bands, 755 irreducible k-points): 23 s on 4 vCPUs (Intel Xeon).", "Together these used 57 vCPU-minutes."]}}